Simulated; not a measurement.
{"formula": "Y3InO6", "space_group": "Cmc2_1", "property": "orbital make-up of the electronic states", "method": {"name": "r²SCAN, with Löwdin's projections of the states", "program": "our DFT code", "known_error": "In our tests on 61 crystals, our DFT code and VASP agreed within 0.05 eV on a centre and 1 point on a share nine times in ten, but another choice of orbitals often changes a share by 10 to 60% of itself, and typically moves a centre by 0.1 eV, or by 0.3 for an early metal's d and 0.7 for a metal's p."}, "notes": ["Our DFT code projects the states on free atoms' orbitals, made orthogonal by Löwdin's method, and our own script averages over energy, so counts and shares are approximate.", "A shell's centre is the mean energy of the middle 80% of its filled states, over all its element's atoms, and its marks are the means around their 10% and 90% points. Its count includes its share of the bonds, so a formally empty shell has one too.", "What a shell has below the lowest energy that is counted, as in the 2s bands of N, O and F, is left out, so its count can be short.", "Energies are from the valence-band top, and states are counted down to −12 eV, or −17 for In 5s. A shell may have gaps between its marks, so its centre is a mean and needn't be a level. Weight in a distant band can pull a mark far out, and the centre too.", "The shares of the highest filled and the lowest empty state are means over any states that are degenerate with them. Those within 0.3 eV can differ, since a flatter band nearby can outweigh that state.", "The d shell of Y is wide enough to take in part of the neighbours' states, so its weight in the filled states can be too high.", "These states are calculated without spin–orbit coupling, which would split In 5p.", "The remaining notes are on the crystal's structure and ground state.", "The gap in r²SCAN is typically 20 to 30% too narrow, by our tests."], "caution": "Some of these results are doubtful; see the notes after them.", "structure": {"cell": {"a": 8.9, "b": 11.124, "c": 5.56}, "sites": [["Y", "4a", 0, 0.1009, 0], ["Y", "8b", 0.1969, 0.3927, 0.0539], ["In", "4a", 0, 0.3209, 0.5692], ["O", "4a", 0, 0.2806, 0.2146], ["O", "4a", 0, 0.4756, 0.7862], ["O", "8b", 0.1608, 0.0187, 0.2756], ["O", "8b", 0.1637, 0.2349, 0.7743]], "relaxed_in": "r²SCAN", "starting_structure": "a calculated one from the Alexandria database"}, "values": {"filled_shells": {"Y 4d": {"electrons_per_atom": 1.2, "centre_eV": -2.09, "lower_mark_eV": -3.5, "upper_mark_eV": -0.8}, "In 5s": {"electrons_per_atom": 0.6, "centre_eV": -4.6, "lower_mark_eV": -10.6, "upper_mark_eV": -2.8}, "In 5p": {"electrons_per_atom": 0.7, "centre_eV": -2.61, "lower_mark_eV": -3.6, "upper_mark_eV": -1.2}, "O 2p": {"electrons_per_atom": 4.9, "centre_eV": -1.53, "lower_mark_eV": -3.2, "upper_mark_eV": -0.4}}, "shares_within_0.3_eV_of_the_valence_band_top_percent": {"O 2p": 94, "Y 4d": 3, "the rest": 3}, "shares_within_0.3_eV_of_the_conduction_band_bottom_percent": {"In 5s": 29, "O 2p": 23, "In 5p": 4, "Y 4d": 3, "the rest": 40}, "shares_of_the_highest_filled_state_percent": {"O 2p": 95, "Y 4d": 3, "the rest": 3}, "shares_of_the_lowest_empty_state_percent": {"In 5s": 29, "O 2p": 20, "In 5p": 4, "Y 4d": 3, "the rest": 45}}, "ground_state": {"method": "r²SCAN", "program": "our DFT code", "energy_above_hull_meV_per_atom": 57, "magnetic_order": "none"}, "notes_on_the_results": {"notes": ["The rest of the states lies in shells that aren't named, such as most elements' outer s, or in no orbital, as between the atoms. At the conduction-band bottom it is so large that the named shells are a poor description. Most metals' empty p shells aren't projected on, so their neighbours' counts and shares take in part of that weight.", "The remaining notes are on the crystal's structure and ground state.", "Another structure of this formula, one built by analogy in space group R-3, lies 49 meV per atom below the crystal."]}, "run_times": {"this_property": ["Our DFT code, r²SCAN single point with density of states (20 atoms, 80 k-points, 640-point k-mesh for the density of states): 48 s on 16 vCPUs (AMD EPYC)."]}}